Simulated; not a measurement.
{"formula": "Sr3CrN4", "space_group": "Pmn2_1", "property": "spin–orbit splittings at the band edges", "method": {"name": "r²SCAN with spin–orbit coupling", "program": "dft", "known_error": "In our tests on 11 semiconductors with no atom heavier than tellurium, r²SCAN's split-off energies were typically 5% under the measured ones (in Carrier and Wei, arXiv:cond-mat/0403409), while its gaps are usually too narrow, and its spin splittings have had only one test against measurement (Sakano et al., arXiv:1205.3005)."}, "notes": ["The bands, and so the gap, were made self-consistent with spin–orbit coupling, with no atom moved.", "Coordinates of k are in the reciprocal axes of the conventional cell.", "The remaining notes are on the crystal's structure and ground state.", "The gap in r²SCAN is typically 20 to 30% too narrow, by our tests."], "caution": "The crystal's structure or ground state is in some doubt; see the notes after the results.", "values": {"r²SCAN_gap_without_the_coupling_eV": 1.68, "r²SCAN_gap_with_the_coupling_eV": 1.68, "valence_top_at": "zone-boundary point k = (0, 0.5, 0)", "conduction_bottom_at": "near k = (0, 0.5, 0.29)", "valence_spin_splitting_meV": 0, "valence_spin_splitting_coefficient_α_eV_Å": "under 0.05", "conduction_spin_splitting_meV": 0}, "structure": {"cell": {"a": 7.723, "b": 6.824, "c": 5.509}, "sites": [["Sr", "2a", 0, 0.1289, 0], ["Sr", "4b", 0.24, 0.3272, 0.4994], ["Cr", "2a", 0, 0.8168, 0.4544], ["N", "2a", 0, 0.0703, 0.5221], ["N", "2a", 0, 0.8055, 0.145], ["N", "4b", 0.194, 0.6975, 0.5413]], "relaxed_in": "r²SCAN", "starting_structure": "a guess, made by putting other elements into a known structure and scaling its cell"}, "ground_state": {"method": "r²SCAN", "program": "dft", "energy_above_hull_meV_per_atom": 169, "magnetic_order": "none"}, "notes_on_the_results": {"notes": ["Without the coupling, neither edge is a threefold level that lies clear of the other bands, so no split-off energy is given.", "Spins at the valence edge: the band's two branches lie within 1 meV of each other. Near the zone-boundary point k = (0, 0.5, 0) they have no splitting that is linear in k, or one with a coefficient under 0.05 eV Å.", "Spins at the conduction edge: the band's two branches lie within 1 meV of each other. The edge is a valley away from the k-points at which time reversal makes them meet, so it has no linear coefficient.", "The remaining notes are on the crystal's structure and ground state.", "The crystal lies 169 meV per atom above another structure of this formula, a measured one (COD 8100364) in space group Pbca."]}, "run_times": {"this_property": ["r²SCAN+SOC single point with band energies (16 atoms, 36 k-points, with a search for the band edges over many further k-points): 61 s on 16 vCPUs (AMD EPYC)."]}}